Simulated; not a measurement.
{"material": "A free film of polar orthorhombic (Pca2₁) HfO2 with (001) faces, 2 layers of cations thick, at its crystal's own lattice, with 1 × (F⁻ added on the polarisation's positive face and O replaced by F on its negative one) in the cell", "series": ["A free film of polar orthorhombic (Pca2₁) HfO2 with (001) faces, at its crystal's own lattice, with 1 × (F⁻ added on the polarisation's positive face and O replaced by F on its negative one) in the cell. What changes is the thickness.", "A free film of polar orthorhombic (Pca2₁) HfO2 with (001) faces, 2 layers of cations thick, at its crystal's own lattice. What changes is what cancels the polarisation's bound charge.", "A free film of a compound in the phase polar orthorhombic (Pca2₁) with (001) faces, 2 layers of cations thick, at its crystal's own lattice, with 1 × (F⁻ added on the polarisation's positive face and O replaced by F on its negative one) in the cell. What changes is the compound."], "method": "Plane-wave PAW DFT in VASP 6.6.1, with static nuclei and a 600 eV cutoff, on a neutral periodic film of Hf4O7F2 with 14 Å of vacuum and a dipole correction. It was cut from the crystal's r²SCAN+rVV10 structure (indexed on a cell of 5.225, 5.015 and 5.038 Å at 90.0°, 90.0° and 90.0°), with a face of 5.015 × 5.225 Å at 90.0°. Energies are on a 2×2 k-mesh that is shifted off Γ. Levels are on a 2×2 one with Γ, which can miss a band's edge, and so are HSE06's energies, as differences from r²SCAN+rVV10's. One-shot HSE06 is HSE06's energy and levels on r²SCAN+rVV10's orbitals, without self-consistency. There is no vibrational energy, substrate or electrode. The learned potential PET-MAD, with an electrostatic term of ours, relaxed 768 arrangements of a face on 1 cut of the crystal, with the inside held, and then 16 whole films. It also relaxed 2 starts made from the forms that like films take at another thickness or strain, in a smaller cell or in a like compound. With steps from PET-MAD, r²SCAN+rVV10 relaxed 6 structures, and this is the lowest. The others ended +0.00, +0.00, +0.34, +0.34 and +0.34 eV from it. No larger cell was searched, and no other phase unless this film or a like one fell into it. Every atom was free, with no symmetry. The other functionals' values are single points on that structure and on its crystal's. By our own marks, a film keeps its phase if at most a twentieth of its middle layers' bonds break, as few are new, and as vectors they lie within 0.35 Å of the crystal's on average. A bond that moves by over 1.2 Å counts as broken.", "known_errors": ["We have no measured energy for this sort of ending.", "The crystals' ionisation energies in HSE06, one-shot or self-consistent, against 9 from photoemission on oxides and GaN: 7% off on average (our mark is 10%), and 3 are too large in size; the changes between them are 71% off (mark 50%), and 24 of 27 go the right way. This missed our marks.", "A search with twice the effort, from another seed, found a lower form, by over 0.02 J/m², in 3 of 34 films with an ending or moved ions that keep their phase. The largest gain was 0.09 J/m², or 8% of their mean surface energy.", "The records give the forms so found, but a film with no such start may have missed as much.", "In PBEsol, Quantum ESPRESSO's energies for each area differ from VASP's by 1.1% on average, in 82 of our bare films.", "On average over the 348 of our bare HfO2 films that had both, one-shot HSE06 differs from self-consistent HSE06 by 0.3% in the energy for each area, +0.05 eV (+0.6%) in the ionisation energy and +0.13 eV (+2.5%) in the gap.", "Another code, our DFT code, with its own PAW files, puts the polar, antipolar and tetragonal crystals' r²SCAN+rVV10 energies over the monoclinic's within 2.1 meV per cation of VASP's, and within 3.5%."], "doubts": ["Some of these results are doubtful; see the notes after them."], "thickness_at_the_crystal's_density_nm": 0.5, "r²SCAN+rVV10_phase": "Of the 14 bonds that its middle has as cut, it has broken 0, and it has made 1 new. As vectors they lie 0.48 Å from the crystal's. The coordination there is 5.3. So it has left its phase, as it was cut.", "energies": {"about": "The film's energy over that of its crystal and the gases, for the area of its two faces, so it's their mean. The cell takes up 2 HF and gives off 1 H2O, as free molecules at 0 K.", "excess_energy_J_per_m2": {"r²SCAN+rVV10": 1.14, "r²SCAN": 0.92, "PBEsol": 0.864, "LDA": 1.021, "one-shot HSE06": 0.822, "HSE06": 0.817, "spread_as_percent_of_the_main_value": 28}, "the_compound's_usual_phase": "monoclinic (P2₁/c)", "the_film's_energy_over_that_phase's_crystal_and_the_gases_meV_per_cation": {"r²SCAN+rVV10": 976.9, "r²SCAN": 814.1, "PBEsol": 766.6, "LDA": 883.6, "one-shot HSE06": 743.7, "HSE06": 740.8}, "its_own_crystal's_part_of_that_meV_per_cation": {"r²SCAN+rVV10": 44.8, "r²SCAN": 61.7, "PBEsol": 60.0, "LDA": 48.6, "one-shot HSE06": 71.9, "HSE06": 72.4}, "energy_of_the_change_from_the_bare_film_eV": {"for": "each pair of charges", "r²SCAN+rVV10": -1.856, "r²SCAN": -1.709, "PBEsol": -1.676, "LDA": -2.075, "one-shot HSE06": -1.416, "HSE06": -1.412, "methods_agree_on_the_sign": "yes"}}, "r²SCAN+rVV10_stress": {"about": "The film's stress beyond its crystal's, as the mean of its two faces. It's positive where a face would shrink, and x is along the cell's first axis.", "excess_stress_N_per_m": {"xx": -0.37, "yy": -1.25, "xy": -1.04}}, "r²SCAN+rVV10_polarisation": {"the_crystal's_bound_charge_by_formal_charges": "0.91 e on each face of the cell (56 μC/cm²), positive on the bottom", "opposite_charge_of_the_moved_ions_e": 1}, "levels_eV": {"the_top's_vacuum_over_the_bottom's": {"r²SCAN+rVV10": -0.99, "r²SCAN": -1.0, "PBEsol": -0.93, "LDA": -0.92, "HSE06": -1.05}, "about_the_edges": "Against the vacuum beside each face. The film's own edges are its last filled and first empty levels, wherever in the film they lie.", "the_film's_own_edges": {"r²SCAN+rVV10": {"top": {"ionisation_energy": 7.94, "electron_affinity": 3.45}, "bottom": {"ionisation_energy": 8.93, "electron_affinity": 4.44}, "gap": 4.49}, "one-shot HSE06": {"top": {"ionisation_energy": 8.71, "electron_affinity": 3.02}, "bottom": {"ionisation_energy": 9.7, "electron_affinity": 4.01}, "gap": 5.69}, "HSE06": {"top": {"ionisation_energy": 8.71, "electron_affinity": 3.11}, "bottom": {"ionisation_energy": 9.76, "electron_affinity": 4.16}, "gap": 5.59}}}, "r²SCAN+rVV10_structure": {"about": "Coordinations are Hoppe's effective ones, with their weighted bond lengths. An anion's charge is Bader's, with its hydrogens'. A face's anions are those down to 1.2 Å under its outer layer of cations.", "space_group_within_0.05_A": "P1", "its_cut_leaves_two_like_faces": false, "the_crystal": {"coordination": 6.8, "bond_A": 2.131, "bader_charge_e": 2.66, "anions": ["4 O on 3 cations at 2.10 Å, -1.32 e", "4 O on 4 cations at 2.17 Å, -1.34 e"]}, "layers_of_cations_from_the_top": {"coordination": [5.9, 4.8], "bond_A": [2.08, 2.029], "bader_charge_e": [2.62, 2.59]}, "spacings_between_them_A": [2.236], "their_changes_from_the_crystal's_percent": [-11.2], "each_face's_anions_and_any_foreign_ones_inside": {"top": ["1 F on 2 cations at 2.12 Å, -0.74 e", "1 O on 2 cations at 1.96 Å, -1.20 e", "1 O on 3 cations at 2.10 Å, -1.30 e", "1 O on 4 cations at 2.21 Å, -1.34 e"], "bottom": ["1 F on 1 cation at 1.90 Å, -0.69 e", "1 O on 2 cations at 1.95 Å, -1.20 e", "1 O on 3 cations at 2.15 Å, -1.26 e", "2 O on 4 cations at 2.19 Å, -1.34 e"]}, "cell_A": [[5.015, 0.0, 0.0], [0.0, 5.225, 0.0], [0.0, 0.0, 19.4]], "fractional_positions": {"F": "0.5244 0.7525 0.6398; 0.5921 0.6006 0.3602", "O": "0.4552 0.2719 0.6296; 0.0512 0.8430 0.5727; 0.9612 0.2956 0.5411; 0.5494 0.7606 0.5086; 0.4726 0.2495 0.4968; 0.1097 0.6343 0.4504; 0.9186 0.1383 0.4101", "Hf": "0.6820 0.0330 0.5795; 0.2895 0.5202 0.5666; 0.1666 0.9952 0.4757; 0.7614 0.4655 0.4399"}}, "notes_on_the_results": {"doubts": ["This film has left the phase that it was cut from, so its values are those of what it became, and its energy for each area isn't that phase's surface energy. ", "The bare film leaves this phase, so the energy of the change from it includes that, and is only rough. "]}, "run_times": ["a crystal's r²SCAN+rVV10 relaxation in VASP, with steps from PET-MAD, 6 runs (12 atoms): 264 to 519 s each on 8 vCPUs (AMD EPYC).", "a search of the faces with the learned potential PET-MAD, 5 runs (12 to 13 atoms): 74 to 338 s each on 16 vCPUs (AMD EPYC).", "a film's r²SCAN+rVV10 relaxation in VASP, with steps from PET-MAD, 11 runs (12 to 13 atoms): 164 to 1,704 s each on 8 vCPUs (AMD EPYC, Intel Xeon).", "relaxations with the learned potential PET-MAD, 3 runs (12 to 13 atoms): 19 to 32 s each on 8 vCPUs (AMD EPYC).", "a film's single points in VASP, in r²SCAN+rVV10, r²SCAN, PBEsol and the LDA, with Bader's charges by critic2, 2 runs (12 to 13 atoms): 180 to 190 s each on 8 vCPUs (AMD EPYC, Intel Xeon).", "a film's one-shot HSE06 single point in VASP, after one in r²SCAN+rVV10, 2 runs (12 to 13 atoms): 71 to 95 s each on 16 vCPUs (AMD EPYC, Intel Xeon).", "a film's HSE06 single point in VASP, after one in r²SCAN+rVV10, 2 runs (12 to 13 atoms): 267 to 303 s each on 16 vCPUs (AMD EPYC, Intel Xeon).", "a crystal's single points in VASP, in r²SCAN+rVV10, r²SCAN, PBEsol and the LDA, with Bader's charges by critic2, 2 runs (12 atoms): 144 to 257 s each on 8 vCPUs (AMD EPYC).", "a crystal's one-shot HSE06 single point in VASP, after one in r²SCAN+rVV10, 3 runs (12 atoms): 109 to 135 s each on 8 vCPUs (AMD EPYC).", "a crystal's HSE06 single point in VASP, after one in r²SCAN+rVV10 (12 atoms): 427 s on 16 vCPUs (AMD EPYC).", "a crystal's HSE06 single point in VASP, after one in r²SCAN+rVV10, 2 runs (12 atoms): 583 to 599 s each on 32 vCPUs (AMD EPYC).", "a crystal's r²SCAN+rVV10 relaxation in VASP, with steps from PET-MAD, 3 runs (12 to 24 atoms): 415 to 482 s each on 16 vCPUs (AMD EPYC).", "a crystal's single points in VASP, in r²SCAN+rVV10, r²SCAN, PBEsol and the LDA, with Bader's charges by critic2 (12 atoms): 176 s on 16 vCPUs (AMD EPYC).", "a molecule's r²SCAN+rVV10 relaxation in VASP, and its single points in the other functionals, 2 runs (2 to 3 atoms): 457 to 496 s each on 16 vCPUs (AMD EPYC)."]}